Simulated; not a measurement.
{"formula": "VRu2Rh8", "space_group": "C2/m", "property": "Mössbauer parameters", "of": {"nucleus": "99Ru"}, "method": {"name": "r²SCAN", "program": "dft", "known_error": "In our tests its isomer shifts missed 11 measured ones by 0.06 mm/s on average, of a range of 1.9."}, "notes": ["The parameters are for atoms at rest. Velocities are for the γ ray of 89.4 keV. The coupling is eQVzz, for the excited level's tabulated quadrupole moment Q of +231 mb (Stone, IAEA, INDC(NDS)-0833, 2021).", "The isomer shift is against Ru metal, from the density at the nucleus by a straight line that is fitted to the measured shifts of 11 sites. Four of those are complex ions, which we calculated in salts of our own choice. We haven't compared this nucleus's calculated couplings with measured ones."], "caution": "Some of these results are doubtful; see the notes after them.", "structure": {"cell": {"a": 13.674, "b": 3.79, "c": 5.98, "beta": 105.11}, "sites": [["V", "2a", 0, 0, 0], ["Ru", "4i", 0.2743, 0, 0.3691], ["Rh", "4i", 0.093, 0, 0.448], ["Rh", "4i", 0.1809, 0, 0.9159], ["Rh", "4i", 0.3653, 0, 0.8169], ["Rh", "4i", 0.454, 0, 0.2676]], "relaxed_in": "r²SCAN", "starting_structure": "a calculated one from the Alexandria database"}, "values": {"sites": {"Ru": {"isomer_shift_mm_per_s": -0.05, "quadrupole_coupling_mm_per_s": 0.12, "Vzz_1e21_V_per_m2": 1.56, "asymmetry": 0.49, "Vzz_axis": "along b"}}}, "ground_state": {"method": "r²SCAN", "program": "dft", "energy_above_hull_meV_per_atom": 41, "magnetic_order": "none"}, "notes_on_the_results": {"notes": ["At Ru, a coarser mesh of k-points changes the quadrupole coupling by 0.01 mm/s.", "By Löwdin's projections, Ru's d orbitals hold 7.18 electrons, and dxy + dx²−y² − (dxz + dyz)/2 − dz² is +0.01, with z along the axis of Vzz. These counts move charge from anions to cations, so they compare only between sites with like neighbours, and to about 0.03 electron. A positive imbalance makes Vzz more positive, but uneven p orbitals, which aren't counted, often outweigh it."]}, "run_times": {"this_property": ["r²SCAN single point with electric field gradients, 2 runs (11 atoms): 24 s (588 k-points) and 26 s (1,296 k-points) on 16 vCPUs.", "r²SCAN single point (11 atoms, 588 k-points): 16 s on 16 vCPUs (AMD EPYC).", "Together these used 18 vCPU-minutes."]}}